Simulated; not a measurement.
{"formula": "BaCuF6", "space_group": "R-3m", "property": "magnetocrystalline anisotropy and orbital moments", "method": {"name": "r²SCAN with spin–orbit coupling, by second variation with a local stand-in for r²SCAN's exchange–correlation kernel in the spins' response", "program": "dft", "known_error": "On 20 ferromagnetic metals in our tests, given their measured structures and orders, it had the measured easy direction for 15 and the anisotropy constant within a factor of two for 10, but another order can reverse its sign."}, "notes": ["These values belong to the calculated collinear order, which may well not be the real one, and another order would have others.", "The finest k-mesh has 2,744 points, with 71 empty bands and a smearing of 0.1 eV.", "The remaining notes are on the crystal's structure and ground state.", "Without a U, r²SCAN can turn an insulating oxide or halide with moments into a metal.", "r²SCAN can give a metal moments that are too large, or that the real one lacks, and can choose the wrong order."], "caution": "The crystal's structure or ground state is in some doubt; see the notes after the results.", "structure": {"cell": {"a": 5.159, "c": 14.381}, "sites": [["Ba", "3a", 0, 0, 0], ["Cu", "3b", 0, 0, 0.5], ["F", "18h", 0.1642, 0.8358, 0.426]], "relaxed_in": "r²SCAN", "starting_structure": "a calculated one from the Alexandria database"}, "values": {"anisotropy_constant_MJ_per_m3": null}, "ground_state": {"method": "r²SCAN", "program": "dft", "energy_above_hull_meV_per_atom": 37, "magnetic_order": "ferromagnetic", "kind_of_order_is_decided_in_this_method": false}, "notes_on_the_results": {"notes": ["None of the figures below is given as a value, since it is an oxide or a halide that comes out as a metal, which is often false and then spoils the anisotropy.", "Spin–orbit coupling is added to the collinear state by second variation. In r²SCAN the spin moments within atomic spheres are Cu 0.65, F 0.05 μB. The net spin moment gives μ₀M = 0.11 T.", "The easy axis comes out as c. Spins at right angles to it, along a, cost 0.0091 meV per magnetic atom more, so K = 0.0132 MJ/m³, to within about 0.0005 from the k-points and their smearing.", "Orbital moments within atomic spheres, in second variation, with the spins along c and then along a, and positive where parallel to the atom's spin: Cu 0.033 and 0.033 μB.", "The remaining notes are on the crystal's structure and ground state.", "Another structure of this formula, one from Alexandria in space group R-3m too but with its atoms arranged differently, lies 26 meV per atom below the crystal.", "The magnetic order is undecided, since the lowest states are too close to rank with confidence.", "The Cu ions lie on a symmetry axis and, by a rough count from the net moment, may have their d level partly filled. Uniform strains that split it led to no clearly lower state, but no run started from a Jahn–Teller distortion that alternates from ion to ion. So r²SCAN could have missed a gap that needs such a distortion, or an order of the orbitals or charges."]}, "run_times": {"this_property": ["r²SCAN single point with force-theorem magnetic anisotropy (8 atoms, 7×7×7 k-mesh, spin-polarised): 40 s on 4 vCPUs (AMD EPYC).", "r²SCAN single point with force-theorem magnetic anisotropy (8 atoms, 7×7×7 k-mesh, 14×14×14 k-mesh for the non-self-consistent bands, spin-polarised): 45 s on 16 vCPUs (AMD EPYC).", "pymatgen, Ewald sums of magnetic dipoles: 1 s on 4 vCPUs (AMD EPYC).", "Together these used 15 vCPU-minutes."]}}